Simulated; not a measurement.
{"formula": "Mn3B7O13Cl", "space_group": "F-43c", "property": "dielectric response", "method": {"name": "r²SCAN+U (U = 1.7 eV on Mn) finite displacements for the vibrations and the Born charges, by forces and Berry phases, and HSE06 perturbation theory for the electronic permittivity, at 0 K, in its magnetic order and averaged over that order's domains", "program": "dft", "known_error": "In our tests of this method on magnetic insulators in which HSE06 gave a value, most of them with a U, the electronic permittivity was typically 5% from the measured one (12 crystals, whose mean errors reached 10%), and the static one typically 7% (15, many measured at room temperature, whose mean errors reached 21%)."}, "notes": ["Perturbation theory here doesn't take r²SCAN with spin, so the electronic permittivity is HSE06's, on the same structure.", "The indices and the reflectance, at normal incidence, hold well below the gap and above the vibrations, and the polarisability is by Clausius and Mossotti's relation.", "Tensors have x along a and y in the plane of a and b, and a Born tensor is that of the atom at its site's listed position, with a row for each direction of the field. An element's sites are numbered in the structure's order.", "The listed frequencies are harmonic, at Γ and transverse, with each degenerate set given once, and a negative one is imaginary. Stability away from Γ wasn't calculated.", "The remaining notes are on the crystal's structure and ground state.", "In our tests on oxides of divalent Mn or Ni, the gap in r²SCAN with a U was mostly too narrow, by up to 1.8 eV.", "r²SCAN+U can choose the wrong magnetic order, or give one to a crystal that really has none."], "caution": "The crystal's structure or ground state is in some doubt; see the notes after the results.", "structure": {"cell": {"a": 12.251}, "sites": [["Mn", "24c", 0, 0.25, 0.25], ["B", "24d", 0.25, 0, 0], ["B", "32e", 0.0797, 0.0797, 0.0797], ["O", "8a", 0, 0, 0], ["O", "96h", 0.0218, 0.0945, 0.18], ["Cl", "8b", 0.25, 0.25, 0.25]], "relaxed_in": "r²SCAN+U (U = 1.7 eV on Mn)", "starting_structure": "a calculated one from the Materials Cloud three-dimensional crystals database, as copied in the data set Massive Atomic Diversity"}, "values": {"static_permittivity": null, "electronic_permittivity": 3.06, "ionic_permittivity": null, "refractive_index": 1.75, "principal_refractive_indices": [1.749, 1.749, 1.749], "birefringence": 0.0, "reflectance_below_the_gap": 0.074, "electronic_polarisability_Å3_per_formula_unit": 22.3, "static_permittivity_tensor": null, "electronic_permittivity_tensor": [[3.06, 0, 0], [0, 3.06, 0], [0, 0, 3.06]], "born_charges_e": [{"site": "Mn", "mean": 2.45, "tensor": [[2.21, 0, 0], [0, 2.57, -0.01], [0, 0.01, 2.57]]}, {"site": "B1", "mean": 2.49, "tensor": [[2.73, 0, 0], [0, 2.37, 0.09], [0, -0.09, 2.37]]}, {"site": "B2", "mean": 2.54, "tensor": [[2.54, 0.01, 0.08], [0.08, 2.54, 0.01], [0.01, 0.08, 2.54]]}, {"site": "O1", "mean": -2.07}, {"site": "O2", "mean": -1.8, "tensor": [[-1.28, -0.13, 0.44], [-0.08, -1.95, 0.1], [0.51, 0.14, -2.16]]}, {"site": "Cl", "mean": -1.34}], "infrared_active_frequencies_cm-1": [-92, 125, 167, 197, 225, 282, 360, 432, 478, 568, 620, 677, 802, 879, 960, 965, 1056, 1089, 1171], "permittivity_that_each_adds": null, "other_optical_frequencies_cm-1": [-43, 97, 135, 162, 201, 218, 234, 324, 330, 346, 364, 391, 410, 458, 469, 506, 554, 601, 612, 622, 633, 675, 723, 750, 804, 868, 898, 936, 963, 968, 977, 1066, 1071, 1140, 1144, 1186, 1229, 1243], "highest_polar_longitudinal_frequency_cm-1": 1250}, "measured": ["Measured on Mn3B7O13Cl (chambersite, orthorhombic, Pca21): refractive index 1.737 (at 589 nm).", "Measured on Mn3B7O13Cl (chambersite, Pca21): size of the birefringence 0.012 (single crystal, at 589 nm)."], "ground_state": {"method": "r²SCAN+U", "program": "dft", "energy_above_hull_meV_per_atom": 14, "magnetic_order": "antiferromagnetic"}, "notes_on_the_results": {"notes": ["The static permittivity is too unsure to count as a result. A vibration at Γ is imaginary, at 92i cm⁻¹, so in r²SCAN+U the crystal would distort, unless zero-point motion or heat holds it. The ions' response holds only at a minimum. Moving the atoms along the vibration at 92i cm⁻¹ would lower the space group to R3c or Iba2, or further, depending on how its components are combined. From the electrons and the real vibrations alone, the static permittivity would be 9.25. That leaves out a polar vibration that came out imaginary or at zero, so a real crystal's value may be far higher for a field along that vibration's dipole.", "The lowest optical vibration's kinetic energy is 71% Mn and 25% Cl, and the highest one's 72% B and 28% O.", "For comparison, the crystal was relaxed again and calculated wholly in PBEsol, with a U of 3.9 eV on Mn. Its volume there is 0.1% smaller, and its space group is R3c. Its gap on the k-mesh is then 4.36 eV. That gives a mean electronic permittivity of 3.26 and a static one of 9.77, with the lowest vibration at 69 cm⁻¹. That relaxation, and any run in PBEsol with phonons or Berry phases, count in this record's times, but not in its values.", "The remaining notes are on the crystal's structure and ground state.", "The crystal lies 14 meV per atom above another structure of this formula, one from the Materials Project in space group Pca2_1.", "In rougher runs, whose k-points may differ, another magnetic order lies only 1.6 meV per Mn above the one that is given, and has a gap in r²SCAN+U that is about 0.4 eV narrower."]}, "run_times": {"this_property": ["r²SCAN+U finite-difference Γ-point phonons with their ground state (48 atoms, 3×3×3 k-mesh, spin-polarised): 25 min on 16 vCPUs (AMD EPYC).", "r²SCAN+U single point with Berry-phase polarisation, 49 runs (48 atoms, 3×3×3 k-mesh, spin-polarised): 16 to 47 s each on 16 vCPUs (AMD EPYC), summing to 24 min.", "HSE06 single point (48 atoms, 2×2×2 k-mesh, spin-polarised): 42 s on 16 vCPUs (AMD EPYC).", "HSE06 DFPT permittivity and Born charges with their ground state (48 atoms, 2×2×2 k-mesh, further k-points of its own for the field's response, spin-polarised): 5.7 min on 32 vCPUs (AMD EPYC).", "PBEsol+U single point, 2 runs (48 atoms, spin-polarised): 9 s (3×3×3 k-mesh) and 31 s (108 k-points) on 16 vCPUs (AMD EPYC).", "PBEsol+U relaxation (48 atoms, 3×3×3 k-mesh, spin-polarised, 12 steps): 55 s on 16 vCPUs (AMD EPYC).", "PBEsol+U single point with band energies, 2 runs (48 atoms, 108 k-points, spin-polarised): 59 s (bands at 25 k-points) and 81 s (bands at 43 k-points) on 16 vCPUs (AMD EPYC).", "PBEsol+U DFPT Γ-point phonons, permittivity and Born charges with their ground state (48 atoms, 3×3×3 k-mesh, further k-points of its own for the field's response, spin-polarised): 6.0 min on 16 vCPUs (AMD EPYC).", "Together these used 19 vCPU-hours."]}}